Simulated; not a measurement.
{"formula": "C3H7N3O4S", "space_group": "P2_1/c", "property": "spin–orbit splittings at the band edges", "method": {"name": "r²SCAN with spin–orbit coupling", "program": "dft", "known_error": "In our tests on 11 semiconductors with no atom heavier than tellurium, r²SCAN's split-off energies were typically 5% under the measured ones (in Carrier and Wei, arXiv:cond-mat/0403409), while its gaps are usually too narrow, and its spin splittings have had only one test against measurement (Sakano et al., arXiv:1205.3005)."}, "notes": ["The bands, and so the gap, were made self-consistent with spin–orbit coupling, with no atom moved.", "The crystal has an inversion, which with time reversal keeps every level twofold, so no band's spins are split.", "Coordinates of k are in the reciprocal axes of the conventional cell.", "The remaining notes are on the crystal's structure and ground state.", "In a crystal of molecules, the gap in r²SCAN+rVV10 was typically 35 to 45% narrower than by G₀W₀ in our tests."], "values": {"r²SCAN_gap_without_the_coupling_eV": 5.24, "r²SCAN_gap_with_the_coupling_eV": 5.24, "valence_top_at": "zone-boundary point k = (0.5, 0, 0)", "conduction_bottom_at": "zone-boundary point k = (0.5, 0, 0)", "valence_spin_splitting_meV": 0, "valence_spin_splitting_coefficient_α_eV_Å": 0, "conduction_spin_splitting_meV": 0, "conduction_spin_splitting_coefficient_α_eV_Å": 0}, "structure": {"cell": {"a": 5.437, "b": 12.007, "c": 10.5, "beta": 108.24}, "sites": [["C", "4e", 0.028, 0.0146, 0.308], ["C", "4e", 0.028, 0.6077, 0.641], ["C", "4e", 0.2696, 0.0339, 0.2638], ["H", "4e", 0.1015, 0.736, 0.5286], ["H", "4e", 0.0799, 0.5018, 0.915], ["H", "4e", 0.1088, 0.5837, 0.2193], ["H", "4e", 0.2192, 0.1354, 0.7469], ["H", "4e", 0.2935, 0.1203, 0.2398], ["H", "4e", 0.3318, 0.5448, 0.586], ["H", "4e", 0.4457, 0.0053, 0.34], ["O", "4e", 0.2309, 0.2388, 0.4294], ["O", "4e", 0.331, 0.6786, 0.9912], ["O", "4e", 0.427, 0.6301, 0.4418], ["O", "4e", 0.4482, 0.2151, 0.6747], ["N", "4e", 0.0417, 0.1904, 0.9503], ["N", "4e", 0.0873, 0.0851, 0.7683], ["N", "4e", 0.2149, 0.5361, 0.6439], ["S", "4e", 0.4938, 0.7472, 0.4435]], "relaxed_in": "r²SCAN+rVV10", "starting_structure": "a measured one from the Crystallography Open Database"}, "ground_state": {"method": "r²SCAN+rVV10", "program": "dft", "energy_above_hull_meV_per_atom": 248, "magnetic_order": "none"}, "notes_on_the_results": {"notes": ["Without the coupling, neither edge is a threefold level that lies clear of the other bands, so no split-off energy is given."]}, "run_times": {"this_property": ["r²SCAN single point, 2 runs (72 atoms): 9 s (20 k-points) and 11 s (60 k-points) on 16 vCPUs (AMD EPYC).", "r²SCAN single point with band energies, 3 runs (72 atoms, 20 k-points): from 14 s (bands at 37 k-points) to 42 s (bands at 67 k-points) on 16 vCPUs, summing to 84 s.", "r²SCAN+SOC single point with band energies (72 atoms, 20 k-points, with a search for the band edges over many further k-points): 26 s on 16 vCPUs (AMD EPYC).", "Together these used 35 vCPU-minutes."]}}